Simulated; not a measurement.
{"material": "Fm-3m ThSe(100) on I-43d Cu₁₅Si₄(100)", "family": "joints between two conductors", "design": {"substrate": "Cu15Si4", "film": "ThSe", "fit": 1}, "method": "One abrupt interface between two stoichiometric slabs in vacuum, at 0 K, with the film strained to the substrate. Indices are on the axes of each space group's standard setting. Each crystal was relaxed beforehand in r²SCAN+rVV10 in VASP. The learned potential PET-MAD ranked its faces and endings, and with D3 chose the arrangement, and but for magnetic metals and some other magnets set the film's thinning and inner displacements and each slab's far face, which DFT holds as they are. r²SCAN+rVV10 in our DFT code (PAW, 480 eV, dipole correction) relaxed up to 6 Å on each side of the interface, and the same atoms of each slab alone, for up to three pairs of endings. The values are those of the pair with the highest work of separation less the cost of its two cuts, which is the potential's less what the bare slabs gain in DFT.", "check_against_measurements": {"summary": "The works were compared with published values for 30 pairs. The 6 pairs of solid elements, whose values rest on estimated surface energies, were 0.27 J/m² off (root mean square), but the 24 of a metal on a carbide, nitride or boride, mostly measured as liquid drops and then raised by 28% (the median by which the solid metals' calculated surface energies exceed their liquids' measured surface tensions), were 1.3 J/m² too high on average, and their differences hardly beat predicting none (1.15 against 1.26 J/m²). The work functions of 41 faces, nearly all of elements, were 0.31 eV off, and 0.11 eV too low on average. Works between other compounds, and the distance, are unchecked. About a fifth of the library was added after this comparison: most of its magnets, ordered alloys and semimetals, every crystal of over 24 atoms, and those with Pr, Nd or a noble gas.", "properties": {"work of separation": {"bar": "missed, with an error in a change of 1.18 J/m², against a bar of 0.45 and 1.44 for predicting no change", "least_change_taken_as_resolved": "1.45 J/m²"}, "contact potential": {"bar": "missed, with an error in a change of 0.41 eV, against a bar of 0.30 and 0.82 for predicting no change", "least_change_taken_as_resolved": "0.45 eV"}}}, "warnings": ["Only those faces of Cu₁₅Si₄ that have small cells were tried, so it may have one of lower energy.", "Nothing tests how far the two crystals would react in time, or whether this interface could be grown. Other faces, endings or oxygen contents can give very different values."], "substrate": {"formula": "Cu15Si4", "space_group": "I-43d", "lattice_lengths_A": [9.591, 9.591, 9.591], "face": "(100)", "cells_in_the_ending": 1, "outer_planes_before_relaxing": "Cu₂Si₂, Cu₄ at 0.6 Å, Cu₃ at 0.9 Å, Cu₂ at 1.2 Å", "on_the_relaxed_bare_face": "each element's outermost atom lies at a depth of 0.0 Å for Si and 0.1 Å for Cu", "bare_work_function_eV": 4.75}, "film": {"formula": "ThSe", "space_group": "Fm-3m", "lattice_lengths_A": [5.926, 5.926, 5.926], "face": "(100)", "cells_in_the_ending": 1, "outer_planes_before_relaxing": "ThSe, ThSe at 3.0 Å", "on_the_relaxed_bare_face": "each element's outermost atom lies at a depth of 0.0 Å for Se and 0.6 Å for Th", "note": "The lattice lengths are the unstrained crystal's, and the bare levels the strained film's.", "bare_work_function_eV": 2.66}, "fit": "5 cells of ThSe(100) on 1 of Cu₁₅Si₄(100), with [031] along [001], in 92.0 Å² and 135 atoms; the film is strained by +2.4% and +2.4% in the plane and −0.7% along its normal", "values": {"work_of_separation_J_per_m2": 1.94, "shortest_distance_across_A": 2.39, "contact_potential_eV": -2.09}, "standard_errors": {"work_of_separation_J_per_m2": 0.05, "contact_potential_eV": 0.02, "shortest_distance_across_A": 0.03}, "definitions": {"work_of_separation_J_per_m2": "The energy to part the interface into two relaxed slabs, with the film still strained.", "shortest_distance_across_A": "The shortest distance between an atom of the substrate and one of the film.", "contact_potential_eV": "The film's work function less the substrate's, on the bare faces that join.", "standard_errors": "Rough allowances for tied endings, a field in a slab, charge in r²SCAN's bands or a semimetal's gap on the k-mesh. They aren't statistical, and leave out the method's own error."}, "search": ["the learned potential PET-MAD, with D3's dispersion, relaxed 48 placings of 3 pairs of endings, and has a work of separation of 1.99 J/m² for this one", "Cu₁₅Si₄ ends, before relaxing and in one cell of its face, in Cu₂Si₂, Cu₄ at 0.6 Å, Cu₃ at 0.9 Å, Cu₂ at 1.2 Å", "ThSe ends, before relaxing and in one cell of its face, in ThSe, ThSe at 3.0 Å"], "other_endings": ["in the same DFT with Cu₁₅Si₄ ending in Cu, Cu₂Si₂ at 0.4 Å, Cu₄ at 1.0 Å, Cu₃ at 1.3 Å (the cut goes through a plane of Cu₂, and leaves it partly filled, with Cu), which ranks 0.07 J/m² behind: contact potential −2.06 eV and work of separation 1.86 J/m², with a bare work function of 4.72 eV for Cu₁₅Si₄ and Se–Cu nearest across (its joined cell's furthest atom, of Th, moved 0.90 Å)", "in the same DFT with Cu₁₅Si₄ ending in Cu₂, Cu₂Si₂ at 0.4 Å, Cu₄ at 1.0 Å, Cu₃ at 1.3 Å, which ranks 0.10 J/m² behind: contact potential −2.04 eV and work of separation 1.84 J/m², with a bare work function of 4.71 eV for Cu₁₅Si₄ and Se–Cu nearest across (its joined cell's furthest atom, of Th, moved 0.82 Å)", "another pair of endings ties with the first, in this ranking or in the potential's alone, so its values could have come first"], "bonding": "shortest distance across 2.39 Å (Se–Cu, the film's atom first); contacts within 1.17 times their covalent radii and 0.7 Å of both atoms' shortest: Se–Cu 2.2 per nm² at 2.39 Å, Th–Cu 17.4 per nm² at 2.79–3.38 Å, Th–Si 6.5 per nm² at 2.93–3.43 Å", "structure": {"cell_A": [[9.591, 0.0, 0.0], [0.0, 9.591, 0.0], [0.0, 0.0, 35.84]], "symbols": "Cu Cu Cu Cu Si Si Cu Cu Cu Cu Cu Cu Cu Cu Cu Si Si Cu Cu Cu Cu Cu Cu Si Si Cu Cu Cu Cu Cu Cu Cu Cu Cu Si Si Cu Cu Cu Cu Cu Cu Si Si Cu Cu Cu Cu Cu Cu Cu Cu Cu Si Si Cu Cu Cu Cu Cu Cu Si Si Cu Cu Cu Cu Cu Cu Cu Cu Cu Si Si Cu Cu Cu Cu Cu Cu Si Si Cu Cu Cu Cu Cu Cu Cu Cu Cu Si Si Cu Cu Th Se Th Se Th Se Th Se Th Se Th Se Th Se Th Se Th Se Th Se Th Se Th Se Th Se Th Se Th Se Th Se Th Se Th Se Th Se Th Se", "substrate_atoms": 95, "positions_from_the_learned_potential_A": [[0.24, 5.95, 6.6], [4.55, 3.64, 6.6], [1.48, 3.81, 6.77], [3.31, 5.78, 6.77], [2.96, 1.91, 6.81], [1.84, 7.68, 6.82], [1.18, 0.39, 7.16], [3.62, 9.2, 7.16], [5.7, 7.57, 7.5], [8.68, 2.02, 7.51], [7.2, 9.58, 7.51], [9.16, 8.06, 7.59], [5.23, 1.52, 7.58], [6.79, 3.5, 7.8], [7.59, 6.09, 7.81], [5.22, 5.28, 8.19], [9.17, 4.31, 8.19], [1.65, 5.87, 8.52], [3.14, 3.73, 8.53], [3.61, 7.27, 8.74], [1.18, 2.31, 8.74], [1.53, 8.49, 9.14], [3.27, 1.1, 9.14], [5.23, 9.2, 9.11], [9.16, 0.39, 9.11], [6.83, 1.38, 9.49], [7.56, 8.21, 9.49], [5.18, 3.27, 9.78], [9.2, 6.31, 9.79], [7.19, 4.79, 9.87], [5.64, 6.8, 10.04], [8.74, 2.79, 10.05], [1.03, 4.37, 10.27], [3.76, 5.22, 10.28], [2.81, 2.82, 10.73], [1.99, 6.77, 10.73], [3.5, 8.78, 10.75], [1.29, 0.81, 10.75], [4.84, 1.22, 11.09], [9.55, 8.37, 11.09], [6.14, 8.76, 11.44], [8.25, 0.83, 11.44], [7.62, 6.77, 11.53], [6.77, 2.83, 11.52], [5.87, 5.17, 11.92], [8.51, 4.42, 11.92], [0.84, 2.77, 12.16], [3.96, 6.82, 12.16], [2.4, 4.8, 12.28], [4.42, 3.24, 12.4], [0.37, 6.35, 12.4], [2.05, 8.31, 12.66], [2.75, 1.28, 12.66], [0.43, 0.43, 13.07], [4.36, 9.16, 13.07], [6.35, 1.05, 13.1], [8.05, 8.54, 13.1], [8.42, 2.31, 13.46], [5.96, 7.28, 13.47], [6.4, 3.69, 13.78], [7.98, 5.9, 13.77], [0.43, 4.36, 13.88], [4.36, 5.23, 13.88], [2.07, 6.07, 14.37], [2.72, 3.51, 14.36], [0.44, 7.98, 14.47], [4.36, 1.61, 14.48], [2.39, 0.01, 14.8], [0.84, 2.05, 14.87], [3.93, 7.55, 14.84], [5.79, 9.27, 15.08], [8.58, 0.32, 15.08], [7.55, 7.68, 15.35], [6.83, 1.91, 15.35], [8.24, 3.86, 15.39], [6.16, 5.71, 15.4], [9.52, 5.9, 15.67], [4.84, 3.69, 15.67], [1.44, 3.96, 16.47], [3.38, 5.67, 16.49], [2.83, 1.97, 16.41], [1.97, 7.64, 16.4], [1.14, 0.42, 17.0], [3.66, 9.19, 16.98], [5.53, 7.66, 16.96], [8.83, 1.92, 16.98], [7.19, 9.58, 17.19], [9.25, 8.14, 16.89], [5.14, 1.47, 16.9], [6.68, 3.37, 17.32], [7.71, 6.24, 17.34], [5.45, 5.39, 17.63], [8.94, 4.21, 17.61], [0.92, 6.07, 17.84], [3.88, 3.54, 17.85], [0.52, 5.88, 28.7], [1.48, 3.0, 29.24], [1.47, 2.91, 26.18], [0.51, 5.79, 25.88], [0.49, 5.78, 23.05], [1.44, 2.89, 22.91], [1.27, 2.79, 19.31], [0.68, 5.88, 20.2], [2.44, 0.13, 28.7], [3.4, 6.84, 29.24], [3.38, 6.75, 26.18], [2.42, 0.03, 25.88], [2.42, 0.02, 23.02], [3.38, 6.73, 22.91], [3.53, 6.81, 19.32], [2.4, 0.0, 20.06], [6.28, 7.8, 28.7], [7.23, 4.92, 29.24], [7.22, 4.83, 26.18], [6.26, 7.71, 25.88], [6.27, 7.69, 23.05], [7.21, 4.81, 23.08], [7.2, 4.8, 19.99], [6.29, 7.7, 20.17], [8.2, 2.04, 28.7], [9.15, 8.76, 29.24], [9.14, 8.67, 26.18], [8.18, 1.95, 25.88], [8.15, 1.94, 23.05], [9.14, 8.66, 22.91], [9.07, 8.72, 19.62], [8.1, 1.89, 20.17], [4.36, 3.96, 28.7], [5.32, 1.09, 29.24], [5.3, 0.99, 26.18], [4.34, 3.87, 25.88], [4.34, 3.84, 23.06], [5.28, 0.96, 22.91], [5.32, 0.86, 19.62], [4.14, 3.68, 20.21]], "relaxed_positions_A": [[0.24, 5.95, 6.6], [4.55, 3.64, 6.6], [1.48, 3.81, 6.77], [3.31, 5.78, 6.77], [2.96, 1.91, 6.81], [1.84, 7.68, 6.82], [1.18, 0.39, 7.16], [3.62, 9.2, 7.16], [5.7, 7.57, 7.5], [8.68, 2.02, 7.51], [7.2, 9.58, 7.51], [9.16, 8.06, 7.59], [5.23, 1.52, 7.58], [6.79, 3.5, 7.8], [7.59, 6.09, 7.81], [5.22, 5.28, 8.19], [9.17, 4.31, 8.19], [1.65, 5.87, 8.52], [3.14, 3.73, 8.53], [3.61, 7.27, 8.74], [1.18, 2.31, 8.74], [1.53, 8.49, 9.14], [3.27, 1.1, 9.14], [5.23, 9.2, 9.11], [9.16, 0.39, 9.11], [6.83, 1.38, 9.49], [7.56, 8.21, 9.49], [5.18, 3.27, 9.78], [9.2, 6.31, 9.79], [7.19, 4.79, 9.87], [5.64, 6.8, 10.04], [8.74, 2.79, 10.05], [1.03, 4.37, 10.27], [3.76, 5.22, 10.28], [2.81, 2.82, 10.73], [1.99, 6.77, 10.73], [3.5, 8.78, 10.75], [1.29, 0.81, 10.75], [4.84, 1.22, 11.09], [9.55, 8.37, 11.09], [6.14, 8.76, 11.44], [8.25, 0.83, 11.44], [7.62, 6.77, 11.53], [6.77, 2.83, 11.52], [5.87, 5.17, 11.92], [8.51, 4.42, 11.92], [0.84, 2.77, 12.16], [3.96, 6.82, 12.16], [2.4, 4.8, 12.28], [4.42, 3.24, 12.4], [0.37, 6.35, 12.4], [2.05, 8.31, 12.67], [2.74, 1.28, 12.67], [0.44, 0.44, 13.09], [4.36, 9.16, 13.08], [6.34, 1.05, 13.1], [8.04, 8.54, 13.1], [8.42, 2.32, 13.46], [5.96, 7.27, 13.47], [6.4, 3.7, 13.78], [7.98, 5.9, 13.78], [0.43, 4.36, 13.9], [4.37, 5.23, 13.9], [2.06, 6.06, 14.39], [2.73, 3.52, 14.38], [0.43, 7.98, 14.48], [4.36, 1.61, 14.48], [2.39, 0.01, 14.84], [0.85, 2.06, 14.88], [3.93, 7.54, 14.86], [5.79, 9.27, 15.09], [8.59, 0.32, 15.09], [7.55, 7.69, 15.39], [6.83, 1.9, 15.39], [8.22, 3.86, 15.42], [6.18, 5.72, 15.42], [9.5, 5.9, 15.69], [4.88, 3.69, 15.69], [1.43, 3.96, 16.49], [3.38, 5.65, 16.49], [2.82, 1.97, 16.43], [1.97, 7.63, 16.43], [1.14, 0.44, 17.03], [3.66, 9.16, 17.02], [5.55, 7.66, 16.97], [8.82, 1.92, 16.98], [7.19, 9.58, 17.19], [9.28, 8.14, 16.9], [5.11, 1.46, 16.9], [6.68, 3.31, 17.39], [7.71, 6.28, 17.4], [5.48, 5.38, 17.65], [8.92, 4.21, 17.64], [0.94, 6.05, 17.85], [3.86, 3.55, 17.85], [0.51, 5.99, 28.71], [1.47, 3.11, 29.25], [1.46, 3.02, 26.19], [0.5, 5.89, 25.89], [0.45, 5.78, 23.09], [1.43, 2.89, 22.9], [1.27, 2.83, 19.34], [0.7, 5.87, 20.23], [2.43, 0.23, 28.71], [3.39, 6.95, 29.25], [3.37, 6.85, 26.19], [2.41, 0.14, 25.89], [2.41, 0.01, 23.05], [3.37, 6.72, 22.9], [3.53, 6.75, 19.36], [2.41, -0.0, 20.06], [6.27, 7.9, 28.71], [7.22, 5.03, 29.25], [7.21, 4.93, 26.19], [6.25, 7.81, 25.89], [6.28, 7.64, 23.08], [7.2, 4.81, 23.12], [7.2, 4.79, 20.03], [6.28, 7.73, 20.19], [8.19, 2.15, 28.71], [9.14, 8.86, 29.25], [9.13, 8.77, 26.19], [8.17, 2.06, 25.89], [8.12, 1.97, 23.08], [9.12, 8.67, 22.93], [9.06, 8.69, 19.62], [8.12, 1.85, 20.19], [4.35, 4.07, 28.71], [5.31, 1.19, 29.25], [5.29, 1.1, 26.19], [4.33, 3.97, 25.89], [4.37, 3.83, 23.09], [5.28, 0.94, 22.93], [5.34, 0.91, 19.62], [4.1, 3.71, 20.23]], "largest_force_eV_per_A": 0.019}, "run_times": ["structure search with the learned potential PET-MAD and D3 (135 atoms): 407 s on 16 vCPUs (AMD EPYC).", "r²SCAN+rVV10 relaxation of a slab in our DFT code, 7 runs (40 to 135 atoms): 106 to 937 s each on 16 vCPUs (Intel Xeon).", "r²SCAN+rVV10 single point of a slab in our DFT code, 5 runs (40 to 135 atoms): 50 to 344 s each on 16 vCPUs (AMD EPYC).", "r²SCAN+rVV10 single point of a slab in our DFT code, 2 runs (135 atoms): 4,347 to 6,061 s each on 16 vCPUs (AMD EPYC)."]}